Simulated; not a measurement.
{"series": "Cl on O in In₂O₃", "what_changes": "the dopant's concentration, and with it the shape of its ordered array", "about": "These values are gathered from the members' own records, and the series may have further members that aren't given here. A pair of members is compared in the methods that have both. The methods disagree on it if two put it in opposite orders, each by more than any stated margin, and it's otherwise too close to tell if one is within that margin. Signs are counted likewise. A percentage is null where the mean size is within the margin. Agreement between methods doesn't show that they're right.", "quantities": [{"quantity": "free electrons for each dopant, with holes negative", "methods_and_checks": ["Plane-wave PAW calculations in VASP 6.6.1 (our patched build) of ordered supercells with the undoped lattice, on r²SCAN's structures (with rVV10 in a layered host), with no spin–orbit coupling. Our own script unfolds their bands onto the host's."], "members": [{"member": "1.04% of the O sites (4.8×10²⁰ cm⁻³)", "r²SCAN": 1.0, "TASK": 1.0, "LAK": 1.0}, {"member": "2.08% of the O sites (9.5×10²⁰ cm⁻³)", "HSE06": 1.0, "r²SCAN": 1.0, "TASK": 1.0, "LAK": 1.0}, {"member": "4.17% of the O sites (1.9×10²¹ cm⁻³)", "HSE06": 1.0, "r²SCAN": 1.0, "TASK": 1.0, "LAK": 1.0}], "agreement": {"margin": 0.15, "all methods": {"on_each_member's_sign": {"agree": 3, "disagree": 0}, "on_each_pair's_order": {"agree": 0, "disagree": 0, "too_close_to_tell": 3}}, "TASK against r²SCAN": {"on_each_member's_sign": {"agree": 3, "disagree": 0}, "on_each_pair's_order": {"agree": 0, "disagree": 0, "too_close_to_tell": 3}, "mean_difference": 0.0, "mean_absolute_difference_as_percent_of_the_mean_size": 0.0, "mean_absolute_difference_in_changes_between_members_as_percent_of_their_mean_size": null}, "LAK against r²SCAN": {"on_each_member's_sign": {"agree": 3, "disagree": 0}, "on_each_pair's_order": {"agree": 0, "disagree": 0, "too_close_to_tell": 3}, "mean_difference": 0.0, "mean_absolute_difference_as_percent_of_the_mean_size": 0.0, "mean_absolute_difference_in_changes_between_members_as_percent_of_their_mean_size": null}, "HSE06 against r²SCAN": {"on_each_member's_sign": {"agree": 2, "disagree": 0}, "on_each_pair's_order": {"agree": 0, "disagree": 0, "too_close_to_tell": 1}, "mean_difference": 0.0, "mean_absolute_difference_as_percent_of_the_mean_size": 0.0, "mean_absolute_difference_in_changes_between_members_as_percent_of_their_mean_size": null}}}, {"quantity": "the change in the gap between the host's band edges, at the undoped lattice, in eV", "methods_and_checks": ["Plane-wave PAW calculations in VASP 6.6.1 (our patched build) of ordered supercells with the undoped lattice, on r²SCAN's structures (with rVV10 in a layered host), with no spin–orbit coupling. Our own script unfolds their bands onto the host's. None of these functionals has the carriers' dynamical screening, which narrows a real doped crystal's gap, and only the hybrid has part of their exchange. The gap's narrowing by carriers missed our check: for Si in β-Ga₂O₃ and Zn in GaAs, HSE06 gave only about 12% of that inferred from measurements, and the meta-GGAs about 5%. For 11 isovalent dopants in tetrahedral hosts and In₂O₃, HSE06's change of gap, with the lattice free, always had the measured sign, and a median error of 0.02 eV, or 18% (15 to 34% in the meta-GGAs). It missed our check on the differences between one host's dopants. The array's shape matters. For 147 dopants in two shapes of cell, scaled to one concentration, r²SCAN's change of gap differed by a median of 0.012 eV (28% of it), and for one in ten by over 0.04 eV, or more than its own size. The edges are the host's own, at 0.19 of the way from Γ to H and at Γ, and each is the mean of any states that the dopant splits, at one k-point of the cell. Its own states, a split-off one or another valley may lie further into the gap."], "members": [{"member": "1.04% of the O sites (4.8×10²⁰ cm⁻³)", "r²SCAN": 0.006, "TASK": -0.014, "LAK": 0.013}, {"member": "2.08% of the O sites (9.5×10²⁰ cm⁻³)", "HSE06": -0.072, "r²SCAN": 0.017, "TASK": -0.024, "LAK": 0.033}, {"member": "4.17% of the O sites (1.9×10²¹ cm⁻³)", "HSE06": -0.124, "r²SCAN": 0.039, "TASK": -0.032, "LAK": 0.068}], "agreement": {"margin": 0.01, "all methods": {"on_each_member's_sign": {"agree": 0, "disagree": 3}, "on_each_pair's_order": {"agree": 0, "disagree": 2, "too_close_to_tell": 1}}, "TASK against r²SCAN": {"on_each_member's_sign": {"agree": 0, "disagree": 2, "too_close_to_tell": 1}, "on_each_pair's_order": {"agree": 0, "disagree": 1, "too_close_to_tell": 2}, "mean_difference": -0.044, "mean_absolute_difference_as_percent_of_the_mean_size": 212.9, "mean_absolute_difference_in_changes_between_members_as_percent_of_their_mean_size": 154.5}, "LAK against r²SCAN": {"on_each_member's_sign": {"agree": 2, "disagree": 0, "too_close_to_tell": 1}, "on_each_pair's_order": {"agree": 3, "disagree": 0}, "mean_difference": 0.0173, "mean_absolute_difference_as_percent_of_the_mean_size": 83.9, "mean_absolute_difference_in_changes_between_members_as_percent_of_their_mean_size": 66.7}, "HSE06 against r²SCAN": {"on_each_member's_sign": {"agree": 0, "disagree": 2}, "on_each_pair's_order": {"agree": 0, "disagree": 1}, "mean_difference": -0.126, "mean_absolute_difference_as_percent_of_the_mean_size": 450.0, "mean_absolute_difference_in_changes_between_members_as_percent_of_their_mean_size": 336.4}}}, {"quantity": "the change in the gap once the lattice is free, in eV", "methods_and_checks": ["Plane-wave PAW calculations in VASP 6.6.1 (our patched build) of ordered supercells with the undoped lattice, on r²SCAN's structures (with rVV10 in a layered host), with no spin–orbit coupling. Our own script unfolds their bands onto the host's. None of these functionals has the carriers' dynamical screening, which narrows a real doped crystal's gap, and only the hybrid has part of their exchange. The gap's narrowing by carriers missed our check: for Si in β-Ga₂O₃ and Zn in GaAs, HSE06 gave only about 12% of that inferred from measurements, and the meta-GGAs about 5%. For 11 isovalent dopants in tetrahedral hosts and In₂O₃, HSE06's change of gap, with the lattice free, always had the measured sign, and a median error of 0.02 eV, or 18% (15 to 34% in the meta-GGAs). It missed our check on the differences between one host's dopants. The array's shape matters. For 147 dopants in two shapes of cell, scaled to one concentration, r²SCAN's change of gap differed by a median of 0.012 eV (28% of it), and for one in ten by over 0.04 eV, or more than its own size. The edges are the host's own, at 0.19 of the way from Γ to H and at Γ, and each is the mean of any states that the dopant splits, at one k-point of the cell. Its own states, a split-off one or another valley may lie further into the gap. To that is added the undoped host's change of gap, in r²SCAN, under the strain that would free the doped cell."], "members": [{"member": "1.04% of the O sites (4.8×10²⁰ cm⁻³)", "r²SCAN": -0.041, "TASK": -0.061, "LAK": -0.033}, {"member": "2.08% of the O sites (9.5×10²⁰ cm⁻³)", "HSE06": -0.165, "r²SCAN": -0.076, "TASK": -0.117, "LAK": -0.06}, {"member": "4.17% of the O sites (1.9×10²¹ cm⁻³)", "HSE06": -0.311, "r²SCAN": -0.148, "TASK": -0.219, "LAK": -0.119}], "agreement": {"margin": 0.01, "all methods": {"on_each_member's_sign": {"agree": 3, "disagree": 0}, "on_each_pair's_order": {"agree": 3, "disagree": 0}}, "TASK against r²SCAN": {"on_each_member's_sign": {"agree": 3, "disagree": 0}, "on_each_pair's_order": {"agree": 3, "disagree": 0}, "mean_difference": -0.044, "mean_absolute_difference_as_percent_of_the_mean_size": 49.8, "mean_absolute_difference_in_changes_between_members_as_percent_of_their_mean_size": 47.7}, "LAK against r²SCAN": {"on_each_member's_sign": {"agree": 3, "disagree": 0}, "on_each_pair's_order": {"agree": 3, "disagree": 0}, "mean_difference": 0.0177, "mean_absolute_difference_as_percent_of_the_mean_size": 20.0, "mean_absolute_difference_in_changes_between_members_as_percent_of_their_mean_size": 19.6}, "HSE06 against r²SCAN": {"on_each_member's_sign": {"agree": 2, "disagree": 0}, "on_each_pair's_order": {"agree": 1, "disagree": 0}, "mean_difference": -0.126, "mean_absolute_difference_as_percent_of_the_mean_size": 112.5, "mean_absolute_difference_in_changes_between_members_as_percent_of_their_mean_size": 102.8}}}, {"quantity": "the Fermi level's depth into the conduction band, in eV", "methods_and_checks": ["Plane-wave PAW calculations in VASP 6.6.1 (our patched build) of ordered supercells with the undoped lattice, on r²SCAN's structures (with rVV10 in a layered host), with no spin–orbit coupling. Our own script unfolds their bands onto the host's. The rise of the absorption edge, or of the Fermi level over the valence edge, missed our check: for 10 donors in oxides and GaN, HSE06's was always above the measured one, by a median of 0.24 eV, or 82%, and the meta-GGAs' by 0.23 to 0.29 eV. It had the right order in 39 of the 41 pairs of one lab's samples that differ by over 0.05 eV. Between two shapes of cell, for 120 donors and acceptors in r²SCAN, the dopant's effect on the Fermi level differed by a median of 0.006 eV (2% of its depth), and for one in ten by over 0.04 eV (9%). Its effect on the mass differed by under 4% of the mass for nine in ten."], "members": [{"member": "1.04% of the O sites (4.8×10²⁰ cm⁻³)", "r²SCAN": 0.842, "TASK": 0.757, "LAK": 0.81}, {"member": "2.08% of the O sites (9.5×10²⁰ cm⁻³)", "HSE06": 1.216, "r²SCAN": 1.197, "TASK": 1.106, "LAK": 1.159}, {"member": "4.17% of the O sites (1.9×10²¹ cm⁻³)", "HSE06": 1.75, "r²SCAN": 1.672, "TASK": 1.584, "LAK": 1.63}], "agreement": {"margin": 0.03, "all methods": {"on_each_member's_sign": {"agree": 3, "disagree": 0}, "on_each_pair's_order": {"agree": 3, "disagree": 0}}, "TASK against r²SCAN": {"on_each_member's_sign": {"agree": 3, "disagree": 0}, "on_each_pair's_order": {"agree": 3, "disagree": 0}, "mean_difference": -0.088, "mean_absolute_difference_as_percent_of_the_mean_size": 7.1, "mean_absolute_difference_in_changes_between_members_as_percent_of_their_mean_size": 0.7}, "LAK against r²SCAN": {"on_each_member's_sign": {"agree": 3, "disagree": 0}, "on_each_pair's_order": {"agree": 3, "disagree": 0}, "mean_difference": -0.0373, "mean_absolute_difference_as_percent_of_the_mean_size": 3.0, "mean_absolute_difference_in_changes_between_members_as_percent_of_their_mean_size": 1.2}, "HSE06 against r²SCAN": {"on_each_member's_sign": {"agree": 2, "disagree": 0}, "on_each_pair's_order": {"agree": 1, "disagree": 0}, "mean_difference": 0.0485, "mean_absolute_difference_as_percent_of_the_mean_size": 3.4, "mean_absolute_difference_in_changes_between_members_as_percent_of_their_mean_size": 12.4}}}, {"quantity": "the electrons' optical mass, in free electron masses", "methods_and_checks": ["Plane-wave PAW calculations in VASP 6.6.1 (our patched build) of ordered supercells with the undoped lattice, on r²SCAN's structures (with rVV10 in a layered host), with no spin–orbit coupling. Our own script unfolds their bands onto the host's. The masses missed our check against measured plasma energies: for 10 pairs of host and dopant, HSE06's median error was 32%, and the meta-GGAs' 19 to 34%. In HSE06, Mo in In₂O₃ got no mass, and counts as a miss. P in Ge was within 1%, Sn in In₂O₃ about 10% too light, C in GaAs 45% too heavy, and Nb in SrTiO₃ 65% too light. Two labs' masses for Al in ZnO themselves differ by a factor of 1.8. Between two shapes of cell, for 120 donors and acceptors in r²SCAN, the dopant's effect on the Fermi level differed by a median of 0.006 eV (2% of its depth), and for one in ten by over 0.04 eV (9%). Its effect on the mass differed by under 4% of the mass for nine in ten."], "members": [{"member": "1.04% of the O sites (4.8×10²⁰ cm⁻³)", "r²SCAN": 0.329, "TASK": 0.345, "LAK": 0.335}, {"member": "2.08% of the O sites (9.5×10²⁰ cm⁻³)", "HSE06": 0.37, "r²SCAN": 0.391, "TASK": 0.398, "LAK": 0.395}, {"member": "4.17% of the O sites (1.9×10²¹ cm⁻³)", "HSE06": 0.431, "r²SCAN": 0.466, "TASK": 0.464, "LAK": 0.466}], "agreement": {"margin": 0.03, "all methods": {"on_each_member's_sign": {"agree": 3, "disagree": 0}, "on_each_pair's_order": {"agree": 3, "disagree": 0}}, "TASK against r²SCAN": {"on_each_member's_sign": {"agree": 3, "disagree": 0}, "on_each_pair's_order": {"agree": 3, "disagree": 0}, "mean_difference": 0.007, "mean_absolute_difference_as_percent_of_the_mean_size": 2.1, "mean_absolute_difference_in_changes_between_members_as_percent_of_their_mean_size": 13.1}, "LAK against r²SCAN": {"on_each_member's_sign": {"agree": 3, "disagree": 0}, "on_each_pair's_order": {"agree": 3, "disagree": 0}, "mean_difference": 0.00333, "mean_absolute_difference_as_percent_of_the_mean_size": 0.8, "mean_absolute_difference_in_changes_between_members_as_percent_of_their_mean_size": 4.4}, "HSE06 against r²SCAN": {"on_each_member's_sign": {"agree": 2, "disagree": 0}, "on_each_pair's_order": {"agree": 1, "disagree": 0}, "mean_difference": -0.028, "mean_absolute_difference_as_percent_of_the_mean_size": 6.5, "mean_absolute_difference_in_changes_between_members_as_percent_of_their_mean_size": 18.7}}}, {"quantity": "the electrons' optical mass over that of the undoped host's rigid bands with as many, less one, in %", "methods_and_checks": ["Plane-wave PAW calculations in VASP 6.6.1 (our patched build) of ordered supercells with the undoped lattice, on r²SCAN's structures (with rVV10 in a layered host), with no spin–orbit coupling. Our own script unfolds their bands onto the host's. Between two shapes of cell, for 120 donors and acceptors in r²SCAN, the dopant's effect on the Fermi level differed by a median of 0.006 eV (2% of its depth), and for one in ten by over 0.04 eV (9%). Its effect on the mass differed by under 4% of the mass for nine in ten."], "members": [{"member": "1.04% of the O sites (4.8×10²⁰ cm⁻³)", "r²SCAN": 0.0, "TASK": 0.0, "LAK": 0.0}, {"member": "2.08% of the O sites (9.5×10²⁰ cm⁻³)", "HSE06": -1.0, "r²SCAN": 1.0, "TASK": 0.0, "LAK": 1.0}, {"member": "4.17% of the O sites (1.9×10²¹ cm⁻³)", "HSE06": -2.0, "r²SCAN": 1.0, "TASK": 1.0, "LAK": 1.0}], "agreement": {"margin": 8.0, "all methods": {"on_each_member's_sign": {"agree": 0, "disagree": 0, "too_close_to_tell": 3}, "on_each_pair's_order": {"agree": 0, "disagree": 0, "too_close_to_tell": 3}}, "TASK against r²SCAN": {"on_each_member's_sign": {"agree": 0, "disagree": 0, "too_close_to_tell": 3}, "on_each_pair's_order": {"agree": 0, "disagree": 0, "too_close_to_tell": 3}, "mean_difference": -0.333, "mean_absolute_difference_as_percent_of_the_mean_size": null, "mean_absolute_difference_in_changes_between_members_as_percent_of_their_mean_size": null}, "LAK against r²SCAN": {"on_each_member's_sign": {"agree": 0, "disagree": 0, "too_close_to_tell": 3}, "on_each_pair's_order": {"agree": 0, "disagree": 0, "too_close_to_tell": 3}, "mean_difference": 0.0, "mean_absolute_difference_as_percent_of_the_mean_size": null, "mean_absolute_difference_in_changes_between_members_as_percent_of_their_mean_size": null}, "HSE06 against r²SCAN": {"on_each_member's_sign": {"agree": 0, "disagree": 0, "too_close_to_tell": 2}, "on_each_pair's_order": {"agree": 0, "disagree": 0, "too_close_to_tell": 1}, "mean_difference": -2.5, "mean_absolute_difference_as_percent_of_the_mean_size": null, "mean_absolute_difference_in_changes_between_members_as_percent_of_their_mean_size": null}}}, {"quantity": "the rise of the vertical absorption edge with electrons, at the undoped lattice, in eV", "methods_and_checks": ["Plane-wave PAW calculations in VASP 6.6.1 (our patched build) of ordered supercells with the undoped lattice, on r²SCAN's structures (with rVV10 in a layered host), with no spin–orbit coupling. Our own script unfolds their bands onto the host's. None of these functionals has the carriers' dynamical screening, which narrows a real doped crystal's gap, and only the hybrid has part of their exchange. The rise of the absorption edge, or of the Fermi level over the valence edge, missed our check: for 10 donors in oxides and GaN, HSE06's was always above the measured one, by a median of 0.24 eV, or 82%, and the meta-GGAs' by 0.23 to 0.29 eV. It had the right order in 39 of the 41 pairs of one lab's samples that differ by over 0.05 eV."], "members": [{"member": "1.04% of the O sites (4.8×10²⁰ cm⁻³)", "r²SCAN": 0.852, "TASK": 0.749, "LAK": 0.826}, {"member": "2.08% of the O sites (9.5×10²⁰ cm⁻³)", "HSE06": 1.155, "r²SCAN": 1.226, "TASK": 1.096, "LAK": 1.202}, {"member": "4.17% of the O sites (1.9×10²¹ cm⁻³)", "HSE06": 1.647, "r²SCAN": 1.733, "TASK": 1.577, "LAK": 1.718}], "agreement": {"margin": 0.03, "all methods": {"on_each_member's_sign": {"agree": 3, "disagree": 0}, "on_each_pair's_order": {"agree": 3, "disagree": 0}}, "TASK against r²SCAN": {"on_each_member's_sign": {"agree": 3, "disagree": 0}, "on_each_pair's_order": {"agree": 3, "disagree": 0}, "mean_difference": -0.13, "mean_absolute_difference_as_percent_of_the_mean_size": 10.2, "mean_absolute_difference_in_changes_between_members_as_percent_of_their_mean_size": 6.0}, "LAK against r²SCAN": {"on_each_member's_sign": {"agree": 3, "disagree": 0}, "on_each_pair's_order": {"agree": 3, "disagree": 0}, "mean_difference": -0.0217, "mean_absolute_difference_as_percent_of_the_mean_size": 1.7, "mean_absolute_difference_in_changes_between_members_as_percent_of_their_mean_size": 1.2}, "HSE06 against r²SCAN": {"on_each_member's_sign": {"agree": 2, "disagree": 0}, "on_each_pair's_order": {"agree": 1, "disagree": 0}, "mean_difference": -0.0785, "mean_absolute_difference_as_percent_of_the_mean_size": 5.3, "mean_absolute_difference_in_changes_between_members_as_percent_of_their_mean_size": 3.0}}}, {"quantity": "the lattice's mean linear strain over the dopants' density, in Å³", "methods_and_checks": ["r²SCAN in VASP 6.6.1 (our patched build): the stress of an ordered supercell, relaxed at the undoped lattice, over the host's stiffness. Against measured lattices, for 17 dopants in Si, Ge, diamond, GaAs, GaSb and two oxides, the median error in the strain over the dopants' density was 0.25 Å³, or 9%, with every sign right, which passed our check. In those oxides, Nb's in SrTiO₃ was 1% too large, and Sn's in In₂O₃ 37% too small. It has no layered host."], "members": [{"member": "1.04% of the O sites (4.8×10²⁰ cm⁻³)", "r²SCAN": 5.72}, {"member": "2.08% of the O sites (9.5×10²⁰ cm⁻³)", "r²SCAN": 5.74}, {"member": "4.17% of the O sites (1.9×10²¹ cm⁻³)", "r²SCAN": 5.76}]}]}